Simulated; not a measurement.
{"formula": "Li2NiPdH6", "space_group": "Fm-3m", "property": "band gap", "method": {"name": "HSE06, without phonons or spin–orbit coupling", "program": "dft", "known_error": "In our tests HSE06 closed several narrow gaps, of up to 0.3 eV, and an optical one of 0.75 eV. A zero can also be false where the real crystal has a lower symmetry."}, "values": {"band_gap_eV": 0.0}, "structure": {"cell": {"a": 6.702}, "sites": [["Li", "8c", 0.25, 0.25, 0.25], ["Ni", "4a", 0, 0, 0], ["Pd", "4b", 0.5, 0.5, 0.5], ["H", "24e", 0.2372, 0, 0]], "relaxed_in": "r²SCAN", "starting_structure": "a calculated one from the Open Quantum Materials Database"}, "ground_state": {"method": "r²SCAN", "program": "dft", "energy_above_hull_meV_per_atom": 7, "band_gap_eV": 0.0, "magnetic_order": "none"}, "notes_on_the_results": {"notes": ["The remaining notes are on the crystal's structure and ground state.", "The crystal's relaxation began in space group R-3 with 10 atoms in the primitive cell, and ended within 0.03 Å of the higher symmetry of space group Fm-3m."]}, "run_times": {"this_property": ["HSE06 single point with band energies (10 atoms, 6×6×6 k-mesh, bands at 5 k-points): 17 s on 16 vCPUs (Intel Xeon).", "HSE06 single point (10 atoms, 6×6×6 k-mesh): 10 s on 16 vCPUs (Intel Xeon).", "Together these used 7.2 vCPU-minutes."]}}